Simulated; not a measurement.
{"formula": "BaCa2PuCl8", "space_group": "P2/m", "property": "relaxed structure and formation energy", "method": {"name": "r²SCAN+rVV10", "program": "dft", "known_error": "On compounds of Pa to Cm in our tests, with or without rVV10, it missed over 50 measured formation enthalpies by 0.07 to 0.08 eV per atom and 147 volumes by 2.2% on average."}, "notes": ["A learned potential took the relaxation's first steps, and DFT finished it. No distortion of lower symmetry was looked for, except any that an order of spins or orbitals brings, so the crystal may be unstable against one.", "The values with spin–orbit coupling rest on a further run, with no atom moved and the spins started along c. All the others leave it out. With Pa to Cm we haven't tested the coupling's effect on the formation energy against measurement, and it can differ much between functionals and between programs.", "The hull is built from a list of measured and predicted phases of these elements, in the same method. Most of those were relaxed by a learned potential and then loosely by DFT, which in a few left the potential's cell as it was.", "In our tests the cohesive energies of Th to Cm missed by up to 1 eV per atom.", "The density takes Pu's mass number as 244.", "A label such as Cl1 counts that element's sites, in the structure's order.", "The formation energy is relative to bcc Ba, fcc Ca, distorted δ-Pu (not its usual form, antiferromagnetic in r²SCAN+rVV10, unlike the real metal) and Cl₂ molecules.", "Our list of phases has no other structure of this formula, so none was compared.", "A partly filled 5f shell has several states in r²SCAN, and a calculation can end in one that is up to 0.1 eV per atom above the lowest, with another gap and another ranking of the magnetic orders. In our tests, r²SCAN put plutonium's dihalides, Pu₂Cl₅ and Pu₂Br₅ 50 to 150 meV per atom below mixtures of the metal and the trihalide. That is doubtful, since a study of the phase diagram of Pu and PuCl₃ found no lower chloride (Los Alamos report LADC-5728).", "The moments on plutonium are the spins alone, without the orbital moment, which opposes the spin and is usually as large or larger. The real moments on plutonium, and their order, may be quite different, or they may vanish. With five 5f electrons plutonium's real moment is about 1 μB at most, and with six it is zero, so a larger spin here doesn't mean a larger real moment.", "Plutonium has no stable isotope, so this crystal is radioactive.", "Its two gaps alone don't show whether spin–orbit coupling has inverted the bands.", "With spin–orbit coupling a gap in r²SCAN+rVV10 is usually too narrow, unless the bands are inverted, so it needn't be nearer the real one than the gap without.", "r²SCAN+rVV10 can choose the wrong magnetic order, or give one to a crystal that really has none."], "caution": "Some of these results are doubtful; see the notes after them.", "values": {"formation_energy_eV_per_atom": -2.656, "energy_above_hull_meV_per_atom": 95, "cohesive_energy_eV_per_atom": 4.39, "band_gap_eV": 0.43, "gap_is_direct": true, "least_direct_gap_eV": 0.43, "density_g_per_cm3": 3.42, "volume_Å3_per_atom": 30.17, "magnetic_order": "ferromagnetic", "kind_of_order_is_decided_in_this_method": false, "net_moment_μB_per_formula_unit": 6.0, "formation_energy_with_spin_orbit_eV_per_atom": -2.624, "band_gap_with_spin_orbit_eV": 0.07, "dimensions_of_bonding": 3, "is_polar": false, "nearest_neighbours_Å": {"Ca–Cl": 2.7, "Pu–Cl": 2.83, "Ba–Cl": 3.02}, "neighbours": {"Ba": "6 Cl (4 at 3.02 and 2 at 3.05 Å) [BaCl₆ octahedron, angles 81 to 99°]", "Ca": "6 Cl (2 at 2.70 and 4 at 2.79 Å) [CaCl₆ octahedron, angles 75 to 102°]", "Pu": "6 Cl (4 at 2.83 and 2 at 2.90 Å) [PuCl₆ octahedron, angles 82 to 98°]", "Cl1": "2 Ca at 2.79 Å and 1 Ba at 3.05 Å", "Cl2": "2 Ca at 2.79 Å and 1 Pu at 2.90 Å", "Cl3": "1 Ca at 2.70 Å, 1 Pu at 2.83 Å and 1 Ba at 3.02 Å"}, "lowest_mixture_of_other_formulas": [{"formula": "CaCl2", "space_group": "Pbca", "share_of_atoms": 0.5, "formation_energy_eV_per_atom": -2.808, "structure_is_by_analogy": true}, {"formula": "Ba8Pu7Cl34", "space_group": "I4/m", "share_of_atoms": 0.454, "formation_energy_eV_per_atom": -2.782, "structure_is_by_analogy": true}, {"formula": "BaCl2", "space_group": "Pnma", "share_of_atoms": 0.028, "formation_energy_eV_per_atom": -3.03, "structure_is_from": "the Materials Project"}, {"formula": "Pu", "share_of_atoms": 0.018}], "energy_above_that_mixture_meV_per_atom": 95}, "structure": {"cell": {"a": 6.607, "b": 8.691, "c": 6.305, "beta": 91.27}, "sites": [["Ba", "1a", 0, 0, 0], ["Ca", "2l", 0.5, 0.2541, 0.5], ["Pu", "1b", 0, 0.5, 0], ["Cl", "2m", 0.2693, 0, 0.613], ["Cl", "2n", 0.2656, 0.5, 0.6391], ["Cl", "4o", 0.2668, 0.2648, 0.1424]], "relaxed_in": "r²SCAN+rVV10", "before_relaxation": {"source": "a calculated one from the Alexandria database", "space_group": "P2/m", "cell": {"a": 6.606, "b": 8.739, "c": 6.745, "beta": 90.28}, "sites": [["Ba", "1a", 0, 0, 0], ["Ca", "2l", 0.5, 0.2554, 0.5], ["Pu", "1b", 0, 0.5, 0], ["Cl", "2m", 0.2919, 0, 0.6469], ["Cl", "2n", 0.2837, 0.5, 0.6692], ["Cl", "4o", 0.2392, 0.2669, 0.1802]]}}, "notes_on_the_results": {"notes": ["The lowest orders that were compared lie within 1 meV per magnetic atom of each other, so in this method the crystal would order only below about 10 K, if at all, unless other pairs of spins couple more strongly.", "Through its 6 Cl, Ba shares edges with 2 Pu, and corners with 8 Ca. Through its 6 Cl, Ca shares edges with 2 Ca, and corners with 4 Ba and 4 Pu. Through its 6 Cl, Pu shares edges with 2 Ba, and corners with 8 Ca.", "The CaCl₂ in the mixture lies 10 meV per atom below a measured form, which is in space group Pnnm (COD 1011280).", "The magnetic order is undecided, since the lowest states are too close to rank with confidence.", "The gap depends on the order: in r²SCAN+rVV10 and on the same k-points, another state, with opposed spins and no net moment, has a gap that is 0.12 eV wider.", "The band gap is direct, at Γ. Both edges of the gap belong to the majority spin. The valence bands are as high at a point near k = (0.25, 0, −0.22), to within 0.01 eV. r²SCAN puts the filled 5f levels of plutonium too high and the empty ones too low, so the real gap may be much wider than r²SCAN's, as it was by 1.5 to 2 eV in our tests of three dioxides. Here k is in the reciprocal axes of the conventional cell."]}, "run_times": {"relaxation_and_ground_state": ["The learned potential PET-OMat, first guess at the structure, which DFT may not use (12 atoms): 11 s on 4 vCPUs (AMD EPYC).", "r²SCAN+rVV10 single point, 3 runs (12 atoms, spin-polarised): from 89 s (36 k-points, light settings) to 4.4 min (36 k-points) on 4 vCPUs (Intel Xeon), summing to 7.4 min.", "r²SCAN+rVV10 single point, 11 runs (spin-polarised): from 23 s (24 atoms, 16 k-points, light settings) to 5.6 min (24 atoms, 60 k-points) on 16 vCPUs (Intel Xeon), summing to 14 min.", "r²SCAN+rVV10 relaxation (12 atoms, 54 k-points, spin-polarised, 13 steps): 7.8 min on 16 vCPUs (Intel Xeon).", "r²SCAN+rVV10 single point with band energies, 3 runs (12 atoms, spin-polarised): from 50 s (36 k-points, bands at 19 k-points) to 2.0 min (120 k-points, bands at 125 k-points) on 16 vCPUs (Intel Xeon), summing to 4.2 min.", "r²SCAN+rVV10+SOC single point with band energies, 2 runs (12 atoms, 36 k-points): 6.8 min (bands at 19 k-points) and 13 min (with a search for the band edges over many further k-points) on 16 vCPUs (Intel Xeon).", "Together these used 13 vCPU-hours."]}}